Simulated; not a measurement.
{"formula": "K2Te2O7", "space_group": "Imma", "property": "relaxed structure and formation energy", "method": {"name": "r²SCAN", "program": "our DFT code", "known_error": "On oxides and halides in our tests, it missed measured formation enthalpies by 0.07 eV per atom and volumes by 1% on average. Its competing phases and elements may have used any of our builds. Put on one zero, their energies agreed within 0.13 meV per atom in nine of ten, but about one magnetic run in fifty ended in another state."}, "notes": ["A learned potential took the relaxation's first steps, and DFT finished it. No distortion of lower symmetry was looked for, except any that an order of spins or orbitals brings, so the crystal may be unstable against one.", "The values with spin–orbit coupling rest on a further run, with no atom moved. All the others leave it out. In our tests on six compounds, our DFT code and VASP differed by 0.01 eV per atom on average in the coupling's effect on the formation energy.", "The hull is built from a list of measured and predicted phases of these elements, in the same method. Most of those were relaxed by a learned potential and then loosely by DFT, which in a few left the potential's cell as it was.", "A label such as K1 counts that element's sites, in the structure's order.", "The formation energy is relative to bcc K, trigonal Te and O₂ molecules.", "The gap in r²SCAN is typically 20 to 30% too narrow, by our tests."], "values": {"formation_energy_eV_per_atom": -1.363, "energy_above_hull_meV_per_atom": 0, "cohesive_energy_eV_per_atom": 3.74, "band_gap_eV": 1.21, "gap_is_direct": false, "least_direct_gap_eV": 1.39, "density_g_per_cm3": 4.86, "volume_Å3_per_atom": 13.84, "magnetic_order": "none", "formation_energy_with_spin_orbit_eV_per_atom": -1.35, "band_gap_with_spin_orbit_eV": 1.22, "least_direct_gap_with_spin_orbit_eV": 1.4, "dimensions_of_bonding": 3, "is_polar": false, "nearest_neighbours_Å": {"Te–O": 1.8, "K–O": 2.52}, "neighbours": {"K1": "8 O (2 at 2.52, 4 at 2.65 and 2 at 2.88 Å) [KO₈ hexagonal bipyramid]", "K2": "8 O (4 at 2.58 and 4 at 2.95 Å)", "Te1": "6 O (2 at 1.80 and 4 at 2.04 Å, the nearest two 180° apart)", "Te2": "6 O (4 at 1.93 and 2 at 1.99 Å) [TeO₆ octahedron, angles 86 to 94°]", "O1 and O3": "2 Te at 1.93 to 2.04 Å (139 to 142° apart) and 2 K at 2.65 to 2.95 Å", "O2": "1 Te at 1.80 Å and 3 K (1 at 2.52 and 2 at 2.58 Å)"}, "shortest_distances_of_other_pairs_Å": {"K–K": 3.72}, "lowest_mixture_of_other_formulas": [{"formula": "KTe2O6", "space_group": "C2/m", "share_of_atoms": 0.545, "formation_energy_eV_per_atom": -1.263, "structure_is_from": "the Materials Project"}, {"formula": "K2TeO4", "space_group": "C2/c", "share_of_atoms": 0.424, "formation_energy_eV_per_atom": -1.558, "structure_is_from": "our own calculations"}, {"formula": "O2", "space_group": "C2/m", "share_of_atoms": 0.03, "formation_energy_eV_per_atom": -0.028, "structure_is_from": "the Materials Project"}], "energy_above_that_mixture_meV_per_atom": -11}, "structure": {"cell": {"a": 7.431, "b": 10.343, "c": 7.921}, "sites": [["K", "4a", 0, 0, 0], ["K", "4c", 0.25, 0.25, 0.25], ["Te", "4b", 0, 0, 0.5], ["Te", "4d", 0.25, 0.25, 0.75], ["O", "4e", 0, 0.25, 0.8387], ["O", "8h", 0, 0.0816, 0.2993], ["O", "16j", 0.1986, 0.1222, 0.5794]], "relaxed_in": "r²SCAN", "before_relaxation": {"source": "a calculated one from the Alexandria database", "space_group": "Imma", "cell": {"a": 7.546, "b": 10.503, "c": 8.042}, "sites": [["K", "4a", 0, 0, 0], ["K", "4c", 0.25, 0.25, 0.25], ["Te", "4b", 0, 0, 0.5], ["Te", "4d", 0.25, 0.25, 0.75], ["O", "4e", 0, 0.25, 0.8408], ["O", "8h", 0, 0.0819, 0.2994], ["O", "16j", 0.1998, 0.1224, 0.5777]]}}, "notes_on_the_results": {"notes": ["Through its 6 O, Te1 shares corners with 4 Te (Te–O–Te 142°). Through its 6 O, Te2 shares corners with 6 Te (Te–O–Te 139 to 142°). That count leaves out K.", "Learned potentials relaxed some other structures of this formula and put them higher, and DFT didn't calculate them. The nearest is in space group C2/c, and is estimated to lie about 155 meV per atom higher.", "The relaxed crystal is itself among the listed phases, one built by analogy with a form of Na₂Te₂O₇.", "No moments survive from a start with parallel spins.", "The band gap is indirect, from the zone-boundary point k = (0.5, 0, 0.5) to Γ. The least direct gap lies at Γ. Here k is in the reciprocal axes of the conventional cell."]}, "run_times": {"relaxation_and_ground_state": ["The learned potential PET-MAD, first guess at the structure, which DFT may not use (22 atoms): 19 s on 4 vCPUs (Intel Xeon).", "Our DFT code, r²SCAN single point, 3 runs (22 atoms): from 11 s (3×3×3 k-mesh) to 50 s (5×5×5 k-mesh) on 4 vCPUs (Intel Xeon), summing to 1.7 min.", "Our DFT code, r²SCAN relaxation (22 atoms, 3×3×3 k-mesh, 6 steps): 21 s on 4 vCPUs (Intel Xeon).", "Our DFT code, r²SCAN single point with band energies (22 atoms, 3×3×3 k-mesh, bands at 55 k-points): 14 s on 16 vCPUs (Intel Xeon).", "Our DFT code, r²SCAN single point with band energies (22 atoms, 3×3×3 k-mesh, bands at 9 k-points): 16 s on 4 vCPUs (Intel Xeon).", "Our DFT code, r²SCAN+SOC single point with band energies (22 atoms, 3×3×3 k-mesh, bands at 11 k-points): 14 s on 16 vCPUs (Intel Xeon).", "Together these used 18 vCPU-minutes."]}}